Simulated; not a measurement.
{"formula": "Y5Al3", "space_group": "I4/mcm", "property": "relaxed structure and formation energy", "method": {"name": "r²SCAN", "program": "dft", "known_error": "On alloys and other crystals with few anions or none in our tests, it missed measured formation enthalpies by 0.05 eV per atom and volumes by 1.5% on average. Its competing phases and elements may have used any of our builds. Put on one zero, their energies agreed within 0.13 meV per atom in nine of ten, but about one magnetic run in fifty ended in another state."}, "notes": ["A learned potential took the relaxation's first steps, and DFT finished it. No distortion of lower symmetry was looked for, except any that an order of spins or orbitals brings, so the crystal may be unstable against one.", "The hull is built from a list of measured and predicted phases of these elements, in the same method. Most of those were relaxed by a learned potential and then loosely by DFT, which in a few left the potential's cell as it was.", "In our tests the cohesive energies of 22 transition metals missed by 0.4 eV per atom on average, and a compound carries its elements' errors in proportion.", "The states at the Fermi level are averaged over about 0.1 eV.", "A label such as Y1 counts that element's sites, in the structure's order.", "The formation energy is relative to hcp Y (ferromagnetic in r²SCAN, unlike the real metal; the moments lower that metal by about 40 meV per Y atom) and fcc Al."], "caution": "Some of these results are doubtful; see the notes after them.", "values": {"formation_energy_eV_per_atom": -0.368, "energy_above_hull_meV_per_atom": 7, "cohesive_energy_eV_per_atom": 4.29, "band_gap_eV": 0.0, "states_at_fermi_level_per_eV_per_atom": 0.69, "unenhanced_sommerfeld_coefficient_mJ_per_K2_per_mol_of_atoms": 1.63, "density_g_per_cm3": 4.0, "volume_Å3_per_atom": 27.25, "magnetic_order": "ferromagnetic", "kind_of_order_is_decided_in_this_method": false, "net_moment_μB_per_formula_unit": 1.1, "dimensions_of_bonding": 3, "is_polar": false, "nearest_neighbours_Å": {"Al–Al": 2.67, "Y–Al": 3.11}, "neighbours": {"Y1": "6 Al (4 at 3.12 and 2 at 3.55 Å) and 8 Y at 3.59 Å", "Y2": "5 Al (2 at 3.11, 1 at 3.13 and 2 at 3.26 Å) and 6 Y at 3.42 to 3.94 Å", "Al1": "10 Y (8 at 3.26 and 2 at 3.55 Å)", "Al2": "1 Al at 2.67 Å and 8 Y (4 at 3.11, 2 at 3.12 and 2 at 3.13 Å)"}, "lowest_mixture_of_other_formulas": [{"formula": "Y3Al2", "space_group": "I4/mcm", "share_of_atoms": 0.625, "formation_energy_eV_per_atom": -0.4, "structure_is_by_analogy": true}, {"formula": "Y2Al", "space_group": "Pnma", "share_of_atoms": 0.375, "formation_energy_eV_per_atom": -0.336, "structure_is_from": "the Materials Project"}], "energy_above_that_mixture_meV_per_atom": 7}, "structure": {"cell": {"a": 7.841, "c": 14.184}, "sites": [["Y", "4c", 0, 0, 0], ["Y", "16l", 0.1692, 0.6692, 0.1475], ["Al", "4a", 0, 0, 0.25], ["Al", "8h", 0.3795, 0.8795, 0]], "relaxed_in": "r²SCAN", "before_relaxation": {"source": "a calculated one from the Alexandria database", "space_group": "I4/mcm", "cell": {"a": 7.803, "c": 14.265}, "sites": [["Y", "4c", 0, 0, 0], ["Y", "16l", 0.1696, 0.6696, 0.1481], ["Al", "4a", 0, 0, 0.25], ["Al", "8h", 0.3791, 0.8791, 0]]}}, "notes_on_the_results": {"notes": ["Learned potentials relaxed some other structures of this formula and put them higher, and DFT didn't calculate them, so one may still be lower.", "The magnetic order is undecided, since a rougher run with opposed spins, which are slight within the atomic spheres, ended near or below parallel spins and wasn't followed up. DFT often gives a metal weak moments that the real one lacks, so this one's may not be real."]}, "run_times": {"relaxation_and_ground_state": ["The learned potential PET-MAD, first guess at the structure, which DFT may not use (16 atoms): 14 s on 4 vCPUs (AMD EPYC).", "r²SCAN single point, 8 runs (16 atoms): from 9 s (75 k-points, light settings) to 92 s (75 k-points, spin-polarised, light settings) on 4 vCPUs, summing to 4.1 min.", "r²SCAN single point, 4 runs (16 atoms, spin-polarised): from 20 s to 42 s (both of those: 75 k-points, light settings) on 16 vCPUs (AMD EPYC), summing to 1.9 min.", "r²SCAN relaxation, 2 runs (16 atoms, 5×5×5 k-mesh): 11 s (4 steps) and 27 s (spin-polarised, 6 steps) on 16 vCPUs (AMD EPYC).", "r²SCAN single point with band energies (16 atoms, 200 k-points, bands at 70 k-points, spin-polarised): 47 s on 16 vCPUs (AMD EPYC).", "Together these used 70 vCPU-minutes."]}}